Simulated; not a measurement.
{"formula": "Ca6N3ICl2", "space_group": "P-3m1", "property": "band gap", "method": {"name": "HSE06, without phonons or spin–orbit coupling, but for the values that name the coupling", "program": "dft", "known_error": "In our tests on 150 semiconductors to which it gave 1 to 4 eV, HSE06 missed the measured gap by 0.3 eV on average, and was up to about 1 eV too narrow in ionic ones."}, "notes": ["The change that spin–orbit coupling makes to the gap is from HSE06 made self-consistent with it.", "In our tests on 16 gaps under 4 eV, HSE06 with the coupling was 0.2 eV narrower than measured on average, and it can be 1 eV narrower in an ionic crystal."], "values": {"band_gap_eV": 3.32, "gap_type": "indirect", "valence_top_at": "Γ", "conduction_bottom_at": "M", "least_direct_gap_eV": 3.52, "least_direct_gap_at": "M", "band_gap_with_spin_orbit_eV": 3.02, "least_direct_gap_with_spin_orbit_eV": 3.29}, "structure": {"cell": {"a": 3.705, "c": 20.395}, "sites": [["Ca", "2c", 0, 0, 0.2603], ["Ca", "2d", "1/3", "2/3", 0.0594], ["Ca", "2d", "1/3", "2/3", 0.6209], ["N", "1a", 0, 0, 0], ["N", "2d", "1/3", "2/3", 0.3197], ["I", "1b", 0, 0, 0.5], ["Cl", "2d", "1/3", "2/3", 0.8401]], "relaxed_in": "r²SCAN", "starting_structure": "a calculated one, made by putting other elements into a structure from the Materials Project or the Crystallography Open Database and relaxing it with the learned potential PET-OMat"}, "ground_state": {"method": "r²SCAN", "program": "dft", "energy_above_hull_meV_per_atom": 9, "band_gap_eV": 2.65, "band_gap_with_spin_orbit_eV": 2.43, "magnetic_order": "none"}, "run_times": {"this_property": ["HSE06 single point with band energies, 2 runs (12 atoms): 22 s (25 k-points, bands at 1 k-point) and 24 s (36 k-points, bands at 5 k-points) on 16 vCPUs (Intel Xeon).", "HSE06+SOC single point with band energies (12 atoms, 25 k-points, bands at 1 k-point): 84 s on 16 vCPUs (Intel Xeon).", "Together these used 35 vCPU-minutes."]}}